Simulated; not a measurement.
{"formula": "MoCl3", "space_group": "C2/m", "property": "orbital make-up of the electronic states", "method": {"name": "r²SCAN+U+rVV10 (U = 2.7 eV on Mo), with Löwdin's projections of the states", "program": "our DFT code", "known_error": "In our tests on eleven compounds of Cr to Ni, VASP's U, which acts on other orbitals than our DFT code's, gave the d states 1 to 9 points more of the valence edge, in one made the lowest empty state another band's, and moved the d states' centre up by up to 0.4 eV and the anion's p down by up to 0.6 in the five where those were compared, while another choice of orbitals often changes a share by 10 to 60% of itself."}, "notes": ["Our DFT code projects the states on free atoms' orbitals, made orthogonal by Löwdin's method, and our own script averages over energy, so counts and shares are approximate.", "A shell's centre is the mean energy of the middle 80% of its filled states, over all its element's atoms, and its marks are the means around their 10% and 90% points. Its count includes its share of the bonds, so a formally empty shell has one too.", "Energies are from the valence-band top, and states are counted down to −17 eV. A shell may have gaps between its marks, so its centre is a mean and needn't be a level. Weight in a distant band can pull a mark far out, and the centre too.", "The U lowers the filled states of the shell that it acts on and raises the empty ones, so these figures depend on its size.", "The shares of the highest filled and the lowest empty state are means over any states that are degenerate with them. Those within 0.3 eV can differ, since a flatter band nearby can outweigh that state.", "The rest of the states lies in shells that aren't named, such as most elements' outer s, or in no orbital, as between the atoms. Most metals' empty p shells aren't projected on, so their neighbours' counts and shares take in part of that weight.", "The remaining notes are on the crystal's structure and ground state.", "r²SCAN+U+rVV10 can choose the wrong magnetic order, or give one to a crystal that really has none."], "caution": "The crystal's structure or ground state is in some doubt; see the notes after the results.", "values": {"filled_shells": {"Mo 4d": {"electrons_per_atom": 4.5, "centre_eV": -2.61, "lower_mark_eV": null, "upper_mark_eV": -0.2}, "Cl 3p": {"electrons_per_atom": 5.4, "centre_eV": -2.53, "lower_mark_eV": -4.2, "upper_mark_eV": -0.8}}, "shares_within_0.3_eV_of_the_valence_band_top_percent": {"Cl 3p": 57, "Mo 4d": 42, "the rest": 1}, "shares_within_0.3_eV_of_the_conduction_band_bottom_percent": {"Mo 4d": 70, "Cl 3p": 24, "the rest": 6}, "shares_of_the_highest_filled_state_percent": {"Cl 3p": 59, "Mo 4d": 40, "the rest": 1}, "shares_of_the_lowest_empty_state_percent": {"Mo 4d": 69, "Cl 3p": 24, "the rest": 8}}, "structure": {"cell": {"a": 6.196, "b": 10.726, "c": 6.207, "beta": 109.05}, "sites": [["Mo", "4g", 0, 0.1664, 0], ["Cl", "4i", 0.2338, 0, 0.2421], ["Cl", "8j", 0.2503, 0.328, 0.2399]], "relaxed_in": "r²SCAN+U+rVV10 (U = 2.7 eV on Mo)", "starting_structure": "a calculated one from the Materials Project"}, "ground_state": {"method": "r²SCAN+U+rVV10", "program": "our DFT code", "energy_above_hull_meV_per_atom": 0, "magnetic_order": "antiferromagnetic"}, "notes_on_the_results": {"notes": ["Part of Mo 4d lies far down, among the s bands, which pull its lower mark down to −6.3 eV, so that isn't given as a value.", "The remaining notes are on the crystal's structure and ground state.", "A U works against bonds between atoms of Mo or W, and favours moments in their place. In this crystal, atoms of Mo or W have moments, and their polyhedra share edges or faces. Not all such neighbours really bond. But if these do, their moments, their couplings and the gap may be false, and a form with shorter bonds may be more stable.", "The gap in r²SCAN+U+rVV10 may be too narrow, but a U on Mo or W can also open a gap in a crystal that is really a metal."]}, "run_times": {"this_property": ["Our DFT code, r²SCAN+U+rVV10 single point with density of states (8 atoms, 5×5×5 k-mesh, 1,210-point k-mesh for the density of states, spin-polarised): 59 s on 16 vCPUs (AMD EPYC)."]}}